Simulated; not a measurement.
{"formula": "RaPb2BrF5", "space_group": "P4/nmm", "property": "refractive index and optical absorption", "method": {"name": "r²SCAN with spin–orbit coupling, by independent particles, with the shift that would give HSE06's gap without the coupling, and without excitons, local fields or phonons", "program": "dft", "known_error": "In our tests it missed 15 measured gaps of compounds of Tl, Pb or Bi by 0.4 eV on average, mostly too low, and eight refractive indices were 4% too high."}, "notes": ["Each transition is smeared by 0.1 eV, which limits how well an onset is placed.", "In our tests on five halides of Tl or Pb, HSE06's gap with the coupling was 0.4 to 1.0 eV narrower than the measured one.", "The remaining notes are on the crystal's structure and ground state.", "Nearly all the compounds of Ra from which the hull is built are copies of like elements' compounds, so a missing competing phase is likelier than usual.", "Without spin–orbit coupling, the gap in r²SCAN of a halide of Tl or Pb is typically about 10% too narrow.", "With spin–orbit coupling a gap in r²SCAN is usually too narrow, so it needn't be nearer the real one than the gap without."], "values": {"refractive_index_at_long_wavelengths": 1.91, "electronic_permittivity": 3.67, "refractive_index_at_589_nm": 1.97, "refractive_index_at_589_nm_by_polarisation": {"across c": 1.99, "along c": 1.93}, "birefringence_at_long_wavelengths": 0.048, "birefringence_at_589_nm": 0.061, "abbe_number": 22, "onset_of_direct_absorption_at_1_per_μm_eV": 4.16, "onset_above_band_gap_eV": 0.27, "onset_of_direct_absorption_at_10_per_μm_eV": 4.58, "direct_absorption_at_589_nm_per_μm": 0, "efficiency_of_an_ideal_solar_cell_0.5_μm_thick_by_direct_absorption_percent": 0.0}, "structure": {"origin_choice": 2, "cell": {"a": 5.995, "c": 9.881}, "sites": [["Ra", "2a", 0.75, 0.25, 0], ["Pb", "2c", 0.25, 0.25, 0.2779], ["Pb", "2c", 0.25, 0.25, 0.6758], ["Br", "2b", 0.75, 0.25, 0.5], ["F", "2c", 0.25, 0.25, 0.0431], ["F", "8j", 0.0159, 0.0159, 0.8073]], "relaxed_in": "r²SCAN", "starting_structure": "a guess, made by putting other elements into another crystal's structure, with its cell estimated from like compounds, by learned potentials and a fit to DFT's volumes"}, "ground_state": {"method": "r²SCAN", "program": "dft", "energy_above_hull_meV_per_atom": 0, "magnetic_order": "none"}, "notes_on_the_results": {"notes": ["Every transition is moved up by 0.55 eV, which without the coupling would make the least direct gap 4.42 eV, as in HSE06. The coupling narrows r²SCAN's least direct gap by 0.36 eV, to 3.51 eV, which the shift makes 4.06 eV. It narrows r²SCAN's band gap by 0.35 eV, and the same change turns the 4.24 eV in HSE06 into 3.89 eV.", "Some polarisation reaches 1 per μm at 4.10 eV, and at 4.20 eV all of them do, a spread of 0.10 eV. By axis, it is first reached at 4.20 eV across c and 4.10 eV along c.", "Up to 11 eV, the mean ε₂, smoothed by 0.1 eV, has peaks of 3.8 at 4.9 eV, 3.7 at 6.0 eV and 4.3 at 7.6 eV.", "Without the coupling, by the same functional and shift, absorption would reach 1 per μm at 4.60 eV, which is 0.36 eV above its band gap of 4.24 eV; the spread between polarisations would be 0.28 eV; the index at 589 nm would be 1.93; the Abbe number would be 26.6; a film's efficiency would be 0.0%."]}, "run_times": {"this_property": ["r²SCAN single point, 2 runs (18 atoms): 21 s (36 k-points) and 47 s (128 k-points) on 4 vCPUs (Intel Xeon).", "HSE06 single point with band energies (18 atoms, 18 k-points, bands at 4 k-points): 19 s on 32 vCPUs (Intel Xeon).", "r²SCAN+SOC single point with band energies (18 atoms, 36 k-points, with a search for the band edges over many further k-points): 8.2 min on 16 vCPUs (Intel Xeon).", "r²SCAN+SOC single point with independent-particle optics (18 atoms, 75 k-points, 4,800-point k-mesh for the optics, 158 empty bands): 2.2 h on 32 vCPUs (Intel Xeon).", "r²SCAN single point with independent-particle optics (18 atoms, 75 k-points, 4,800-point k-mesh for the optics, 79 empty bands): 11 min on 16 vCPUs (Intel Xeon).", "r²SCAN single point with independent-particle optics (18 atoms, 75 k-points, 79 empty bands, k·p interpolation between the k-points): 11 min on 4 vCPUs (Intel Xeon).", "Together these used 78 vCPU-hours."]}}